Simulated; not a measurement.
{"formula": "Li2CaMnI6", "space_group": "R3", "property": "electric field gradients and quadrupole couplings", "method": {"name": "r²SCAN+U+rVV10 (U = 1.7 eV on Mn)", "program": "dft", "known_error": "In our tests on 74 crystals, none a known magnet or with a U, 83 quadrupole couplings lay typically 10% from the measured ones, but small ones can be far off, and in four salts with nearly degenerate d orbitals Fe's Mössbauer splittings were mostly 1.6 to 3 times too large."}, "notes": ["The gradients are for atoms at rest. Vzz is the tensor's principal value of largest size. A coupling is the size of eQVzz/h, for the isotope's tabulated quadrupole moment Q (Stone, IAEA, INDC(NDS)-0833, 2021). A site's number counts its element's sites in the structure's order.", "Spin–orbit coupling is left out, which can move the gradients at and beside I. In our tests it moved some heavy elements' by next to nothing, and Bi's in Bi₂Se₃ by over half.", "The gradients are those of the magnetic state, whose order, uneven filling of the orbitals or slight distortion can give a site a gradient or an asymmetry that the structure's symmetry forbids. Where it makes a site's atoms differ, the largest is given. An NQR line leaves out the hyperfine field of that order, which would split it.", "The remaining notes are on the crystal's structure and ground state.", "In our tests on five chlorides and bromides, the gap in r²SCAN with a U was up to 1.5 eV too narrow.", "With spin–orbit coupling a gap in r²SCAN+U+rVV10 is usually too narrow, so it needn't be nearer the real one than the gap without.", "r²SCAN+U+rVV10 can choose the wrong magnetic order, or give one to a crystal that really has none."], "caution": "Some of these results are doubtful; see the notes after them.", "structure": {"cell": {"a": 7.429, "c": 20.612}, "sites": [["Li", "3a", 0, 0, 0], ["Li", "3a", 0, 0, 0.4981], ["Ca", "3a", 0, 0, 0.1836], ["Mn", "3a", 0, 0, 0.6823], ["I", "9b", 0.0046, 0.3358, 0.7557], ["I", "9b", 0.0152, 0.6959, 0.594]], "relaxed_in": "r²SCAN+U+rVV10 (U = 1.7 eV on Mn)", "starting_structure": "a calculated one from the Alexandria database"}, "values": {"sites": {"Li1": {"Vzz_1e21_V_per_m2": 0.008, "asymmetry": 0.0, "isotope": "7Li", "quadrupole_coupling_size_MHz": 0.0082, "highest_NQR_line_MHz": 0.0041}, "Li2": {"Vzz_1e21_V_per_m2": 0.0}, "Ca": {"Vzz_1e21_V_per_m2": -0.019, "asymmetry": 0.0, "isotope": "43Ca", "quadrupole_coupling_size_MHz": 0.019, "highest_NQR_line_MHz": 0.004}, "Mn": {"Vzz_1e21_V_per_m2": -0.008, "asymmetry": 0.0, "isotope": "55Mn", "quadrupole_coupling_size_MHz": 0.065, "highest_NQR_line_MHz": 0.019}, "I1": {"Vzz_1e21_V_per_m2": 20.2, "asymmetry": 0.76, "Vzz_axis": "towards a neighbouring Mn", "isotope": "127I", "quadrupole_coupling_size_MHz": 336, "highest_NQR_line_MHz": 92.4}, "I2": {"Vzz_1e21_V_per_m2": 15.8, "asymmetry": 0.96, "Vzz_axis": "at 80° to its shortest bond (to Li)", "isotope": "127I", "quadrupole_coupling_size_MHz": 262, "highest_NQR_line_MHz": 69.9}}}, "ground_state": {"method": "r²SCAN+U+rVV10", "program": "dft", "energy_above_hull_meV_per_atom": 36, "magnetic_order": "antiferromagnetic", "kind_of_order_is_decided_in_this_method": false}, "notes_on_the_results": {"notes": ["By Löwdin's projections, I1's p orbital along the axis of Vzz holds 1.78 electrons, and the two across it 1.89 each on average; I2's p orbital along the axis of Vzz holds 1.79 electrons, and the two across it 1.88 each on average. These counts move charge from anions to cations, so they compare only between sites with like neighbours, and to about 0.03 electron. In our tests an imbalance of under 0.2 electron followed the gradient poorly.", "At Li2, Vzz is under 0.005 in size, and is counted as zero.", "Where the asymmetry is near 1, Vzz's sign and axis say little.", "The remaining notes are on the crystal's structure and ground state.", "The magnetic order is undecided, since the lowest states are too close to rank with confidence. The spins lie 7.4 Å or more apart and hardly couple, so they would be paramagnetic at all but the lowest temperatures.", "The ground state's band edges weren't searched for again with spin–orbit coupling, so its gap with that may be too wide."]}, "run_times": {"this_property": ["r²SCAN+U+rVV10 single point with electric field gradients (20 atoms, 64 k-points, spin-polarised): 61 s on 16 vCPUs (Intel Xeon).", "r²SCAN+U+rVV10 single point (20 atoms, 64 k-points, spin-polarised): 65 s on 16 vCPUs (Intel Xeon).", "Together these used 34 vCPU-minutes."]}}